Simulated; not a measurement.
{"formula": "CsInCl3", "space_group": "I4/m", "property": "relaxed structure and ground state", "method": {"name": "PBEsol", "program": "VASP 6.6.1", "in_general": "The crystal is relaxed with density functional theory in VASP, a plane-wave PAW code, using PBEsol, a GGA functional, with spin. DFT starts from a learned potential's guess (PET-MAD or PET-OMat) where that lies near the starting structure, and from the starting structure too where the guess goes far. A few collinear magnetic orders are tried wherever a moment survives, and the relaxation keeps the starting symmetry unless such an order lowers it. All this is at 0 K, for perfectly ordered crystals, without zero-point energy, spin–orbit coupling, a Hubbard U or long-range dispersion forces. VASP gives the energies, forces and stresses, and our own optimiser moves the atoms and the cell, with the stress corrected for the finite cutoff."}, "structure": {"cell": {"a": 16.859, "c": 10.942}, "sites": [["Cs", "4d", 0, 0.5, 0.25], ["Cs", "16i", 0.1086, 0.2125, 0.2196], ["In", "2a", 0, 0, 0], ["In", "2b", 0, 0, 0.5], ["In", "8h", 0.0929, 0.6939, 0], ["In", "8h", 0.2456, 0.4169, 0], ["Cl", "4e", 0, 0, 0.2698], ["Cl", "8h", 0.049, 0.8372, 0], ["Cl", "8h", 0.0496, 0.3513, 0], ["Cl", "8h", 0.1375, 0.5529, 0], ["Cl", "8h", 0.2364, 0.7408, 0], ["Cl", "8h", 0.3632, 0.5627, 0], ["Cl", "16i", 0.0941, 0.6996, 0.2338]], "relaxed_in": "PBEsol", "starting_structure": "a calculated one from the Open Quantum Materials Database", "before_relaxation": {"space_group": "I4/m", "cell": {"a": 17.144, "c": 11.125}, "sites": [["Cs", "4d", 0, 0.5, 0.25], ["Cs", "16i", 0.1081, 0.2121, 0.2206], ["In", "2a", 0, 0, 0], ["In", "2b", 0, 0, 0.5], ["In", "8h", 0.0928, 0.6943, 0], ["In", "8h", 0.244, 0.4163, 0], ["Cl", "4e", 0, 0, 0.2711], ["Cl", "8h", 0.0482, 0.8363, 0], ["Cl", "8h", 0.0486, 0.351, 0], ["Cl", "8h", 0.1374, 0.5544, 0], ["Cl", "8h", 0.2351, 0.7421, 0], ["Cl", "8h", 0.3642, 0.5626, 0], ["Cl", "16i", 0.0942, 0.6995, 0.2325]]}}, "values": {"volume_Å3_per_atom": 31.1, "density_g_per_cm3": 3.78, "formation_energy_eV_per_atom": -1.511, "band_gap_eV": 1.73, "least_direct_gap_eV": 1.86, "magnetic_order": "none"}, "notes_on_the_results": {"notes": ["Relaxed CsInCl₃: space group I4/m, 50 atoms in the primitive cell, 31.10 Å³ per atom, 3.78 g/cm³", "Neighbours: Cs1 has 12 Cl (4 at 3.70, 4 at 3.72 and 4 at 3.80 Å) [CsCl₁₂ cuboctahedron]. Cs2 has 11 Cl at 3.41 to 4.08 Å. In1 has 6 Cl (4 at 2.87 and 2 at 2.95 Å) [InCl₆ octahedron]. In2 and In3 have 6 Cl at 2.49 to 2.56 Å [InCl₆ octahedron]. In4 has 7 Cl at 2.93 to 3.49 Å [distorted InCl₇ pentagonal bipyramid]. Cl1, Cl2, Cl4 and Cl7 have 2 In (1 at 2.49 to 2.56 and 1 at 2.87 to 3.02 Å) (159 to 180° apart) and 4 Cs at 3.64 to 4.08 Å. Cl3 has 2 In at 2.52 and 3.49 Å and 4 Cs (2 at 3.50 and 2 at 3.80 Å). Cl5 has 2 In at 2.54 and 3.05 Å (166° apart) and 4 Cs (2 at 3.52 and 2 at 3.89 Å). Cl6 has 3 In (1 at 2.54, 1 at 3.16 and 1 at 3.36 Å) and 2 Cs at 3.41 Å.", "Formation energy: −1.511 eV per atom, from bcc Cs (space group Im-3m), tetragonal In (space group I4/mmm) and Cl₂ molecules.", "Magnetism: no moments survive from a start with parallel spins.", "Band gap (PBEsol): 1.73 eV, indirect, from the zone-boundary point k = (0.5, 0.5, 0) to the zone-boundary point k = (0.5, 0, 0.5). The least direct gap is 1.86 eV, at the zone-boundary point k = (0.5, 0, 0.5). Here k is in the reciprocal axes of the conventional cell."]}, "run_times": {"this_calculation": ["The learned potential PET-MAD, first guess at the structure, which DFT may not use (50 atoms): 18 s on 4 vCPUs (AMD EPYC).", "VASP, PBEsol single point (50 atoms, 4 k-points, spin-polarised, light settings): 9.6 min on 32 vCPUs (AMD EPYC).", "The learned potential PET-OMat, finite-difference Hessian to precondition DFT's relaxation, 2 runs (50 atoms): 14 s each on 4 vCPUs (Intel Xeon).", "VASP, PBEsol relaxation, 2 runs (50 atoms): 29 min (4 k-points, 4 steps) and 56 min (3×3×3 k-mesh, 3 steps) on 32 vCPUs.", "VASP, PBEsol single point with band energies (50 atoms, 3×3×3 k-mesh, bands at 73 k-points): 1.7 h on 32 vCPUs (Intel Xeon).", "Together these used 104 vCPU-hours."]}}